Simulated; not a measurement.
{"material": "amorphous Ge₃₈As₂₈Se₃₄", "family": "infrared chalcogenide glasses", "design": {"base": "Se", "second": "As", "second_percent": 28, "third": "Ge", "third_percent": 38, "fourth": null, "fourth_percent": 0}, "nominal_atomic_percent": {"As": 28.0, "Ge": 38.0, "Se": 34.0}, "method": "One cell of this glass, which learned potentials quenched from the melt and DFT then relaxed. One cell's values scatter about the glass's. The melts were cooled under a load, which was chosen to bring six trial glasses near their measured densities. So fast a quench leaves more disorder than a real glass has, and the composition may really crystallise or unmix. VASP then calculated the cells in r²SCAN+rVV10 at one k-point, without spin. A learned potential proposes how the ions follow a strain or a field, and directions in which it slides are pinned. That can leave one cell's modulus a fifth too high. The moduli are Voigt's averages, an upper bound. Neighbours are counted within 0.4 Å of the sum of their covalent radii but not across four-membered rings, and their means are over the atoms. The mean bond length averages each kind of bond's median. The formation energy is from the elements' crystals and molecules, with no correction. The electrons' responses are plain r²SCAN's. The spectrum is of independent electrons on a finer mesh, with the empty bands raised by HSE06's shift. Tauc's line is fitted where α is 100,000 to 400,000 per cm. The index is at 1550 nm, from that spectrum alone. The index leaves out the defects' absorption, below the Tauc gap or under 0.25 eV in r²SCAN. A nearly gapless cell's index can be a fifth from the others'.", "check_against_measurements": {"summary": "Against measurements on chalcogenide films and glasses, this method's mean error, and its root-mean-square error in a change, were: density 3% low and 4% (32 cases, and 1 with no value); Young's modulus 14% low and 20% (32 cases); index 7% high and 11% (18 cases); dielectric constant κ 4% high and 24% (8 cases, and 2 with no value); Tauc gap 22% low and 29% (27 cases). Over amorphous materials of all sorts, they were 1% high and 2% for 50 bond lengths, and 1% high and 13% for 53 coordination numbers. Between like materials the Tauc gap did no better than predicting no change. There were too few cases to judge dielectric constant κ. No formation energy or thermal conductivity was compared.", "properties": {"density": {"bar": "met", "least_change_taken_as_resolved": "10%"}, "Young's modulus": {"bar": "missed, with an error in a change of 20%, against a bar of 13% and 44% for predicting no change", "least_change_taken_as_resolved": "22%"}, "refractive index": {"bar": "missed, with an error in a change of 11%, against a bar of 3.5% and 22% for predicting no change", "least_change_taken_as_resolved": "13%"}, "mean bond length": {"bar": "missed, with an error in a change of 2.7% among films, against a bar of 2% and 22% for predicting no change", "least_change_taken_as_resolved": "4%"}, "mean coordination number": {"bar": "missed, with an error in a change of 13% (15% among films), against a bar of 10% and 69% for predicting no change", "least_change_taken_as_resolved": "17%"}}, "failed": {"Tauc gap, between like materials": "an error in a change of 29%, against a bar of 9% and 24% for predicting no change"}}, "atoms_in_the_cell": {"As": 28, "Ge": 38, "Se": 34}, "density_g_per_cm3": 4.786, "youngs_modulus_gpa": 35.125, "mean_coordination": 3.06, "mean_bond_length_angstrom": 2.456, "formation_energy_ev_per_atom": -0.039, "static_dielectric_constant": 18.489, "refractive_index": 3.725, "tauc_gap_ev": 0.735, "bulk_modulus_gpa": 26.821, "shear_modulus_gpa": 13.702, "electronic_dielectric_constant": 11.842, "hse06_gap_between_levels_at_gamma_ev": 0.767, "failures": [], "structure_from_the_learned_potential": {"cubic_cell_side_angstrom": 13.773, "positions_angstrom": {"As": [[13.622, 12.284, 10.596], [10.509, 3.141, 13.49], [8.711, 3.139, 7.497], [3.832, 4.737, 1.417], [1.027, 10.886, 2.113], [3.445, 2.154, 12.475], [5.875, 3.369, 10.515], [1.454, 8.858, 11.321], [11.956, 5.846, 9.068], [11.31, 13.275, 7.602], [3.216, 0.909, 2.523], [4.702, 5.227, 11.551], [11.784, 9.345, 7.343], [13.189, 11.604, 5.086], [7.093, 5.577, 0.051], [3.29, 0.64, 10.572], [0.335, 13.119, 12.879], [6.499, 3.216, 0.409], [13.198, 2.277, 10.874], [0.196, 7.189, 1.848], [13.009, 11.485, 7.563], [6.022, 7.159, 3.236], [2.425, 11.86, 13.137], [8.977, 5.17, 6.087], [1.951, 7.928, 9.048], [4.948, 4.91, 3.657], [2.877, 11.096, 8.422], [8.564, 1.769, 0.337]], "Ge": [[9.133, 4.419, 3.72], [10.802, 11.409, 4.417], [1.137, 3.16, 12.426], [2.046, 11.214, 10.725], [5.805, 11.229, 1.693], [13.521, 3.851, 9.015], [4.015, 2.464, 9.137], [11.323, 5.05, 6.778], [2.584, 6.843, 1.789], [9.828, 12.654, 2.529], [3.024, 13.25, 7.206], [2.647, 5.814, 10.226], [2.11, 3.105, 2.22], [13.198, 8.016, 8.922], [3.453, 0.17, 0.193], [6.504, 6.986, 11.745], [5.191, 10.673, 9.005], [8.844, 1.094, 2.752], [8.528, 13.395, 12.645], [6.88, 3.708, 2.815], [5.397, 10.371, 5.16], [0.916, 0.59, 9.928], [3.567, 10.061, 2.014], [1.599, 13.044, 3.353], [5.098, 7.354, 6.854], [0.745, 8.839, 3.663], [10.104, 5.568, 10.736], [7.047, 4.431, 8.675], [12.394, 8.62, 5.039], [13.17, 5.016, 3.122], [6.346, 13.598, 11.269], [9.487, 5.339, 0.311], [9.874, 12.826, 9.556], [9.103, 11.513, 0.476], [7.332, 0.948, 6.772], [12.761, 11.799, 0.679], [3.748, 8.096, 3.557], [8.837, 9.979, 7.451]], "Se": [[5.331, 8.262, 9.05], [9.39, 10.534, 9.774], [1.017, 0.737, 7.529], [9.775, 3.268, 11.177], [10.66, 6.835, 12.635], [5.922, 11.137, 11.173], [10.118, 6.182, 2.464], [8.108, 6.444, 9.663], [13.494, 0.134, 4.516], [1.08, 5.532, 12.027], [10.57, 2.519, 3.569], [5.813, 13.356, 0.474], [10.239, 9.143, 4.04], [11.658, 13.75, 1.462], [7.897, 0.432, 9.266], [1.313, 3.816, 4.277], [6.76, 1.527, 3.777], [12.826, 9.052, 11.016], [6.509, 11.466, 7.208], [3.687, 8.408, 0.263], [7.417, 9.852, 0.562], [3.016, 7.844, 5.825], [0.142, 3.055, 0.826], [5.351, 5.015, 7.061], [4.695, 1.406, 7.048], [10.695, 13.654, 11.603], [6.85, 11.769, 3.775], [9.534, 12.242, 6.326], [6.884, 8.003, 5.371], [12.933, 6.291, 5.484], [11.064, 10.243, 13.767], [12.449, 2.967, 7.033], [2.927, 12.034, 5.135], [2.206, 4.137, 8.474]]}}, "structure_relaxed_by_dft": {"cubic_cell_side_angstrom": 13.78, "positions_angstrom": {"As": [[13.683, 12.317, 10.573], [10.488, 3.187, 13.498], [8.703, 3.152, 7.503], [3.79, 4.768, 1.391], [0.701, 11.052, 2.134], [3.481, 2.105, 12.537], [6.012, 3.336, 10.577], [1.474, 8.839, 11.323], [11.812, 5.803, 9.136], [11.294, 13.304, 7.584], [3.183, 0.921, 2.575], [4.654, 5.115, 11.555], [11.84, 9.353, 7.349], [13.24, 11.622, 5.134], [7.073, 5.598, 0.106], [3.385, 0.593, 10.637], [0.314, 13.236, 12.843], [6.496, 3.221, 0.437], [13.278, 2.33, 10.759], [0.157, 7.224, 1.777], [13.013, 11.521, 7.614], [5.93, 7.242, 3.147], [2.326, 11.815, 13.27], [8.938, 5.212, 6.113], [1.843, 7.815, 9.04], [4.874, 4.991, 3.639], [2.869, 11.107, 8.444], [8.554, 1.776, 0.351]], "Ge": [[9.036, 4.411, 3.769], [10.853, 11.415, 4.427], [1.153, 3.09, 12.41], [2.102, 11.236, 10.783], [5.997, 11.036, 1.667], [13.678, 4.038, 8.931], [4.207, 2.381, 9.183], [11.294, 5.053, 6.812], [2.568, 6.891, 1.799], [9.833, 12.67, 2.57], [3.058, 13.218, 7.154], [2.665, 5.681, 10.166], [2.103, 3.124, 2.213], [13.084, 7.917, 8.973], [3.47, 0.106, 0.268], [6.359, 6.947, 11.837], [5.182, 10.644, 8.959], [8.783, 1.08, 2.762], [8.612, 13.387, 12.683], [6.804, 3.701, 2.861], [5.472, 10.374, 5.076], [1.005, 0.62, 9.89], [3.568, 10.244, 1.687], [1.48, 13.118, 3.356], [5.049, 7.373, 6.821], [0.707, 8.9, 3.55], [9.968, 5.706, 10.766], [7.069, 4.464, 8.723], [12.385, 8.62, 4.987], [13.146, 5.06, 3.145], [6.311, 13.443, 11.45], [9.457, 5.384, 0.327], [9.87, 12.928, 9.564], [9.245, 11.521, 0.483], [7.423, 0.887, 6.821], [12.738, 12.008, 0.67], [3.692, 8.33, 3.484], [9.039, 9.866, 7.583]], "Se": [[5.183, 8.236, 9.047], [9.492, 10.619, 9.871], [1.082, 0.716, 7.479], [9.721, 3.371, 11.199], [10.601, 6.931, 12.676], [5.954, 10.979, 11.157], [10.023, 6.204, 2.507], [7.939, 6.541, 9.746], [13.429, 0.195, 4.624], [1.148, 5.458, 12.026], [10.477, 2.505, 3.66], [5.832, 13.255, 0.421], [10.196, 9.159, 4.06], [11.61, 0.133, 1.475], [7.871, 0.482, 9.31], [1.283, 3.832, 4.275], [6.665, 1.478, 3.741], [12.857, 9.073, 11.022], [6.542, 11.388, 7.181], [3.887, 8.268, 0.224], [7.653, 9.79, 0.414], [2.991, 7.84, 5.767], [0.151, 3.009, 0.814], [5.493, 5.049, 7.008], [4.802, 1.314, 7.047], [10.718, 0.034, 11.581], [7.086, 11.697, 3.73], [9.555, 12.15, 6.375], [6.832, 8.025, 5.312], [12.94, 6.305, 5.509], [11.239, 10.308, 13.757], [12.389, 2.971, 7.058], [2.952, 12.054, 5.041], [2.477, 3.928, 8.483]]}}, "run_times": ["melt and quench on a learned NEP in LAMMPS, and an anneal on PET-MAD-S 1.6, 6 runs (100 atoms): 758 to 913 s each on 4 vCPUs (Intel Xeon).", "r²SCAN+rVV10 relaxation in VASP, 6 runs (100 atoms): 451 to 1,382 s each on 16 vCPUs (AMD EPYC, Intel Xeon).", "r²SCAN response to a field in VASP, 3 runs (100 atoms): 1,201 to 4,491 s each on 16 vCPUs (AMD EPYC, Intel Xeon).", "r²SCAN+rVV10 elastic constants in VASP, 6 runs (100 atoms): 593 to 1,053 s each on 16 vCPUs (AMD EPYC, Intel Xeon).", "HSE06 levels in VASP, 4 runs (100 atoms): 106 to 168 s each on 16 vCPUs (Intel Xeon).", "r²SCAN optical spectrum in VASP, 4 runs (100 atoms): 316 to 831 s each on 16 vCPUs (Intel Xeon).", "r²SCAN+rVV10 force constants in VASP, 2 runs (100 atoms): 390 to 430 s each on 16 vCPUs (Intel Xeon).", "r²SCAN response to a field in VASP, with no result: 100 s on 16 vCPUs (AMD EPYC)."]}